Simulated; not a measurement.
{"formula": "SrSO4", "space_group": "Cmcm", "property": "band gap", "method": {"name": "HSE06, without phonons or spin–orbit coupling, but for the values that name the coupling", "program": "dft"}, "notes": ["Coordinates of k are in the reciprocal axes of the conventional cell."], "values": {"band_gap_eV": 7.72, "gap_type": "indirect", "valence_top_at": "zone-boundary point k = (1, 0, 0)", "conduction_bottom_at": "Γ", "least_direct_gap_eV": 8.05, "least_direct_gap_at": "Γ", "band_gap_with_spin_orbit_eV": 7.72}, "structure": {"cell": {"a": 7.275, "b": 6.503, "c": 7.376}, "sites": [["Sr", "4c", 0, 0.1598, 0.25], ["S", "4c", 0, 0.6606, 0.25], ["O", "8f", 0, 0.2037, 0.5887], ["O", "8g", 0.1643, 0.5262, 0.25]], "relaxed_in": "r²SCAN", "starting_structure": "a calculated one from the Alexandria database"}, "ground_state": {"method": "r²SCAN", "program": "dft", "energy_above_hull_meV_per_atom": 9, "band_gap_eV": 6.56, "magnetic_order": "none"}, "notes_on_the_results": {"notes": ["Spin–orbit coupling doesn't change the gap in r²SCAN on this structure, and so is taken not to change HSE06's.", "The remaining notes are on the crystal's structure and ground state.", "The crystal lies 9 meV per atom above another structure of this formula, one built by analogy with a form of SrSeO₄, in space group P2_1/c.", "Another structure of this formula, a measured one (COD 9004483) in space group Pnma, lies 7 meV per atom below the crystal."], "on_the_method": {"known_error": "In our tests on 19 crystals other than halides to which it gave over 6 eV, HSE06 missed the measured gap, mostly an edge of absorption, by 0.65 eV on average, and was usually too narrow."}}, "run_times": {"this_property": ["HSE06 single point (12 atoms, 32 k-points): 8 s on 16 vCPUs (AMD EPYC).", "r²SCAN+SOC single point with band energies (12 atoms, 75 k-points, with a search for the band edges over many further k-points): 12 s on 16 vCPUs (AMD EPYC).", "Together these used 5.3 vCPU-minutes.", "Of these, the runs added for a study of the band edges with spin–orbit coupling (methods run: r²SCAN+SOC) used 3.2 vCPU-minutes.", "A calculation may also rest on runs that weren't added for it."]}}